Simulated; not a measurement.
{"formula": "LaFe4P12", "space_group": "Im-3", "property": "surface energy and work function", "of": {"face": "(2 1 1)", "terminations": ["P, with LaFe (out of LaFe2) at 0.16 Å and P at 0.32 Å beneath it as cut", "Fe (out of LaFe2), with P at 0.45 Å beneath it as cut"]}, "method": {"name": "r²SCAN on a slab", "program": "dft", "known_error": "In our r²SCAN tests, work functions were 0.2 eV too low on average and up to 0.7 (37 faces of 16 crystals), and five elements' mean surface energies within 21% of measurement; compounds' are untested."}, "notes": ["The slab has no spin, so any moment that Fe would take up at the face is left out.", "The surface stress is rough: in our test on one face of a metal, it went from 0.8 to 1.9 N/m with the mesh and the thickness.", "The cut isn't flat, but goes round some atoms.", "The cut breaks 10.7 Fe–P (2.25 Å), 6.7 La–P (3.00 Å), 5.4 La–Fe (3.38 Å) and 5.4 P–P (2.28 to 2.36 Å) bonds per nm², for the two new faces together.", "The slab's two sides differ, so its energy and stress are their means, and any pair of numbers is in the order of the terminations.", "The slab is bare and stoichiometric. A learned potential (PET-OMat) chose its cut and starting positions, from which r²SCAN relaxed it, with its middle held. A reconstruction may have been missed, and no other thickness was tried."], "values": {"mean_surface_energy_J_per_m2": 1.75, "work_function_eV": [4.16, 4.54], "mean_tensile_surface_stress_averaged_over_directions_N_per_m": -0.1, "outer_atoms_move_out_from_slab_middle_A": [{"P": -0.18}, {"Fe": -0.15}]}, "structure": {"cell": {"a": 7.804}, "sites": [["La", "2a", 0, 0, 0], ["Fe", "8c", 0.25, 0.25, 0.25], ["P", "24g", 0, 0.1514, 0.3537]], "relaxed_in": "r²SCAN", "starting_structure": "a measured one from the Crystallography Open Database", "slab": {"atoms": 68, "thickness_A": 12.7, "surface_cell": {"a": 6.76, "b": 11.04, "gamma": 90.0}}}, "ground_state": {"method": "r²SCAN", "program": "dft", "energy_above_hull_meV_per_atom": 0, "magnetic_order": "none"}, "notes_on_the_results": {"notes": ["Relaxing forms new P–P bonds of 2.20 Å in place of severed ones.", "Another cut of this face gives 1.83 J/m², as the mean of its two sides.", "The remaining notes are on the crystal's structure and ground state.", "The ground state's Fermi level lies about 1.0 eV below a gap of about 0.4 eV, with 1 hole between them for every 17 atoms."]}, "run_times": {"this_property": ["The learned potential PET-OMat, first guess at the structure, which DFT may not use (17 atoms): 9 s on 4 vCPUs (AMD EPYC).", "The learned potential PET-OMat, screening and relaxations of candidate slabs, 4 runs: from 50 s (at most 112 atoms, 1 face) to 2.8 min (at most 112 atoms, 7 faces) on 16 vCPUs, summing to 7.6 min.", "r²SCAN relaxation in a fixed cell, 4 runs (cell with vacuum): from 49 s (34 atoms, 36 k-points, 7 steps) to 3.0 min (68 atoms, 24 k-points, 8 steps) on 16 vCPUs (AMD EPYC), summing to 7.4 min.", "r²SCAN single point, 7 runs: from 33 s (51 atoms, 49 k-points, cell with vacuum) to 2.4 min (68 atoms, 40 k-points, cell with vacuum) on 16 vCPUs (AMD EPYC), summing to 7.9 min.", "Together these used 6.1 vCPU-hours.", "These runs were for 4 cuts of its faces together."]}}